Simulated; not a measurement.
{"title": "Electromigration barriers: the Cu adatom on Cu(111)", "crystal": {"formula": "Cu", "structure": "fcc", "space group": "Fm-3m (225)", "r²SCAN conventional cell's edges in Å, and its angles": [3.576, 3.576, 3.576, 90.0, 90.0, 90.0]}, "face": "An ideal cut, bare and relaxed, with no search for a reconstruction. Of the 3 densest lattice planes that were compared, this has the lowest r²SCAN surface energy, as the mean of a cut's two sides.", "method": "Plane-wave PAW DFT, in a periodic slab of 80 atoms, 8.2 Å thick, with its lowest layers held, about 15 Å of vacuum and a dipole correction, at the perfect crystal's lattice at 0 K, with no spin–orbit coupling or zero-point energy. The learned potential PET-MAD proposed the starting structures, and gives none of the values. Structures and vibrations are r²SCAN's, without spin, with 0.25 eV of Gaussian smearing and k-points about 0.21 Å⁻¹ apart. Energies are single points on an interpolated mesh that is twice as fine, extrapolated from 0.15 eV of smearing to none, each with a search for lower electronic and magnetic states at 0.36 Å⁻¹. PBEsol and RPBE take those structures, scaled to their own volumes of the crystal. The smooth cutoff's middle is 450 eV in r²SCAN and 360 eV in the others. The vibrations of form 2 were run separately, in 2 minutes on an H100, and aren't among its listed runs.", "lab_check": "This method missed its lab check. The main method differed from 11 measured barriers of a metal's own adatom, on faces of Al, Cu, Ir, Rh and W, by 22% on average (9 too high), and gave no value for 1 more. Our limit for passing is 20%. Vacancies, formation energies and compounds' faces are unchecked.", "our_tests": "In r²SCAN, on pure metals, larger slabs moved 47 defects' easiest barriers on average by 5% of their mean size (0.29 eV at most, and 8 by over 10%), their formation energies by 10% (0.22 eV, and 22), and 39 activation energies by 4% (0.28 eV, and 7). Denser k-points moved barriers and activation energies by under 1% on average, and δD's prefactor by up to twofold. Compounds' faces weren't tested so. A search can miss a lower form or route. ", "about": "As this defect travels it carries 1 Cu atom with it. A migration barrier is the highest saddle of the lowest route found on which the defect advances without end, over the lowest form that has the same atoms, which needn't lie on that route. How much it carries depends on its number too, so the activation energy adds its formation energy, with atoms taken from or given to the bulk. δD is its number per area in equilibrium, with its vibrations' entropy, times its diffusion coefficient and an atom's volume, on a terrace with no steps or thermal expansion. Neither δD nor the activation energy is given where it forms for under 0.15 eV in this slab, since a face with so cheap a defect wouldn't stay as it was cut. Rates are from classical harmonic transition-state theory, with the forms in equilibrium with each other, and are poor for barriers under about 0.15 eV. All methods use r²SCAN's vibrations of all the free atoms, in which any mode under 0.5 THz counts as that, but for a saddle's unstable one. Diffusion is that of a walk on the listed hops. A hop with no prefactor of its own takes that of r²SCAN's limiting one, and a form with no vibrations of its own takes the entropy of r²SCAN's lowest. The walk's count of parallel paths can be threefold off. The temperatures stand for a working chip, an accelerated test and the hottest step in making its wiring, at zero pressure. The current's force isn't calculated here. Lengths are in Å, volumes in Å³, charges in e and moments in μB. Bader charges are rough, and are left out where the program found their basins unstable.", "search": {"about": "The potential tried the extra atom's hops, alone and in exchange with a neighbour. The defect could have at most two further misplaced atoms or empty sites, within about 5 Å, and no deeper than 1.6 Å. It sought no saddle over 7 eV. r²SCAN screened the likely hops by single points, and refined the lowest routes by climbing-image elastic bands.", "on the potential": {"forms": 2, "elastic bands": 24}, "in r²SCAN": {"single points": 4, "relaxations": 2, "elastic bands": 1}}, "formation energy of its lowest form, eV": {"r²SCAN": 0.89, "PBEsol": 0.94, "RPBE": 0.7, "spread": "0.24 eV, or 28% of their mean size"}, "supercell": [[10.1135, 0.0, 0.0], [-5.0567, 8.7585, 0.0], [0.0, 0.0, 23.0]], "top layers of the clean face, in r²SCAN": {"Cu": {"mean Bader charge": -0.02}}, "forms, with energies over each method's lowest": [{"form": 1, "energy, eV": {"r²SCAN": 0.0, "PBEsol": 0.0, "RPBE": 0.0}, "in r²SCAN": {"parts": [{"part": "Cu adatom", "height over the top": 1.8, "straight beneath": "Cu, 5.9 down", "neighbours": {"Cu": "3 at 2.35"}, "Bader charge": 0.03}], "structure": {"elements, in order": "Cu81", "positions": [[-2.5284, 7.2988, 6.5], [-3.7926, 6.5689, 8.5644], [-1.2642, 5.1091, 6.5], [-2.5284, 4.3793, 8.5644], [0.0, 7.2988, 6.5], [-1.2642, 6.5689, 8.5644], [0.0, 2.9195, 6.5], [-1.2642, 2.1896, 8.5644], [1.2642, 5.1091, 6.5], [0.0, 4.3793, 8.5644], [2.5284, 7.2988, 6.5], [1.2642, 6.5689, 8.5644], [1.2642, 0.7299, 6.5], [0.0, 0.0, 8.5644], [2.5284, 2.9195, 6.5], [1.2642, 2.1896, 8.5644], [3.7926, 5.1091, 6.5], [2.5284, 4.3793, 8.5644], [5.0567, 7.2988, 6.5], [3.7926, 6.5689, 8.5644], [3.7926, 0.7299, 6.5], [2.5284, 0.0, 8.5644], [5.0567, 2.9195, 6.5], [3.7926, 2.1896, 8.5644], [6.3209, 5.1091, 6.5], [5.0567, 4.3793, 8.5644], [6.3209, 0.7299, 6.5], [5.0567, 0.0, 8.5644], [7.5851, 2.9195, 6.5], [6.3209, 2.1896, 8.5644], [8.8493, 0.7299, 6.5], [7.5851, 0.0, 8.5644], [-1.2627, 8.0253, 10.6089], [-2.5283, 7.3033, 12.664], [-3.7942, 6.561, 14.7073], [0.0018, 5.84, 10.6214], [-1.2644, 5.1087, 12.6619], [-2.5282, 4.3788, 14.7058], [1.2631, 8.0292, 10.6195], [-0.0025, 7.3036, 12.6746], [-1.2624, 6.561, 14.7072], [1.2622, 3.6522, 10.609], [0.0043, 2.9168, 12.6643], [-1.2713, 2.1915, 14.7073], [2.5284, 5.8377, 10.6195], [1.2674, 5.1041, 12.6746], [-0.0054, 4.3842, 14.7072], [3.7937, 8.0291, 10.6195], [2.5285, 7.2985, 12.6681], [1.2653, 6.5692, 14.711], [2.5284, 1.4597, 10.6029], [1.265, 0.7301, 12.6469], [0.0083, 0.0043, 14.7314], [3.7946, 3.6522, 10.609], [2.5284, 2.9183, 12.6471], [1.2393, 2.2038, 14.7004], [5.055, 5.8399, 10.6215], [3.7896, 5.1041, 12.6746], [2.5285, 4.3697, 14.7312], [-3.794, 8.0254, 10.6089], [5.0594, 7.3037, 12.6747], [3.7917, 6.5691, 14.7111], [5.0603, 1.46, 10.6089], [3.7918, 0.73, 12.6469], [2.5285, -0.0297, 14.6998], [6.32, 3.6487, 10.6156], [5.0526, 2.9168, 12.6643], [3.8178, 2.2038, 14.7001], [-2.5283, 5.8399, 10.6155], [6.3214, 5.1087, 12.6621], [5.0625, 4.3841, 14.7073], [7.5852, 1.4576, 10.6214], [6.3153, 0.7293, 12.6746], [5.0487, 0.0043, 14.7313], [-1.2632, 3.6487, 10.6155], [7.5852, 2.9196, 12.662], [6.3283, 2.1915, 14.7073], [-0.0034, 1.46, 10.6089], [8.8551, 0.7293, 12.6747], [7.5852, -0.0015, 14.711], [2.5289, 1.4582, 16.5221]]}}}, {"form": 2, "energy, eV": {"r²SCAN": 0.01, "PBEsol": 0.01, "RPBE": 0.01}, "in r²SCAN": {"parts": [{"part": "Cu adatom", "height over the top": 1.81, "straight beneath": "Cu, 3.9 down", "neighbours": {"Cu": "3 at 2.36"}}], "its vibrations' entropy over form 1's, in k": 0.1, "its share of these defects at 300 °C": 0.47}}], "hops, with energies likewise": [{"hop": 1, "from form": 2, "to form": 1, "moves": ["Cu goes 1.46 Å"], "saddle, eV": {"r²SCAN": 0.05, "PBEsol": 0.05, "RPBE": 0.05}, "r²SCAN Vineyard prefactor from form 1, THz": 1.6}], "directions": {"in any direction": {"the hops in one period of r²SCAN's route, each in some orientation and sense": [1, 1], "limiting hop": {"r²SCAN": 1, "PBEsol": 1, "RPBE": 1}, "migration barrier, eV": {"r²SCAN": 0.05, "PBEsol": 0.05, "RPBE": 0.05, "spread": "0.01 eV, or 11% of their mean size"}, "activation energy, with its formation, eV": {"r²SCAN": 0.94, "PBEsol": 0.99, "RPBE": 0.75, "spread": "0.24 eV, or 27% of their mean size"}, "rates": {"r²SCAN unstable mode, i THz": 1.2, "r²SCAN Vineyard prefactor from form 1, in the fixed cell, THz": 1.6, "log10 of the passages over one such saddle each way, per second, over the number of defects in the lowest form": {"100 °C": {"r²SCAN": 11.5, "PBEsol": 11.5, "RPBE": 11.6, "spread": 0.1}, "300 °C": {"r²SCAN": 11.7, "PBEsol": 11.7, "RPBE": 11.8, "spread": 0.1}, "400 °C": {"r²SCAN": 11.8, "PBEsol": 11.8, "RPBE": 11.9, "spread": 0.1}}}, "log10 of the defect's own diffusion coefficient at 300 °C, in cm²/s": {"r²SCAN": -4.0, "PBEsol": -4.0, "RPBE": -4.0}, "log10 of δD, in cm³/s": {"100 °C": {"r²SCAN": -22.7, "PBEsol": -23.4, "RPBE": -20.1, "spread": 3.3}, "300 °C": {"r²SCAN": -18.3, "PBEsol": -18.8, "RPBE": -16.6, "spread": 2.2}, "400 °C": {"r²SCAN": -17.1, "PBEsol": -17.5, "RPBE": -15.6, "spread": 1.9}}, "limiting saddle, in r²SCAN": {"moving atoms": [{"element": "Cu", "off the straight line": 0.03, "neighbours": {"Cu": "2 at 2.30, 1 at 2.70, 1 at 2.75"}, "Bader charge": 0.03}], "structure": {"elements, in order": "Cu81", "positions": [[-2.5284, 7.2988, 6.5], [-3.7926, 6.5689, 8.5644], [-1.2642, 5.1091, 6.5], [-2.5284, 4.3793, 8.5644], [0.0, 7.2988, 6.5], [-1.2642, 6.5689, 8.5644], [0.0, 2.9195, 6.5], [-1.2642, 2.1896, 8.5644], [1.2642, 5.1091, 6.5], [0.0, 4.3793, 8.5644], [2.5284, 7.2988, 6.5], [1.2642, 6.5689, 8.5644], [1.2642, 0.7299, 6.5], [0.0, 0.0, 8.5644], [2.5284, 2.9195, 6.5], [1.2642, 2.1896, 8.5644], [3.7926, 5.1091, 6.5], [2.5284, 4.3793, 8.5644], [5.0567, 7.2988, 6.5], [3.7926, 6.5689, 8.5644], [3.7926, 0.7299, 6.5], [2.5284, 0.0, 8.5644], [5.0567, 2.9195, 6.5], [3.7926, 2.1896, 8.5644], [6.3209, 5.1091, 6.5], [5.0567, 4.3793, 8.5644], [6.3209, 0.7299, 6.5], [5.0567, 0.0, 8.5644], [7.5851, 2.9195, 6.5], [6.3209, 2.1896, 8.5644], [8.8493, 0.7299, 6.5], [7.5851, 0.0, 8.5644], [-1.2579, 8.0268, 10.6096], [-2.518, 7.3034, 12.6403], [-0.0047, 5.8351, 10.6248], [-1.2866, 5.1089, 12.6925], [-2.5858, 4.4125, 14.8009], [1.2703, 8.0252, 10.625], [0.0088, 7.2928, 12.6707], [-1.2505, 6.5783, 14.7183], [1.2636, 3.6495, 10.6185], [-0.0053, 2.9226, 12.6703], [-1.2774, 2.2044, 14.7167], [2.5233, 5.8414, 10.6175], [1.2581, 5.1066, 12.6724], [-0.0194, 4.3834, 14.7166], [3.788, 8.0319, 10.6175], [2.5486, 7.2871, 12.697], [1.2829, 6.5622, 14.7191], [2.53, 1.4589, 10.6179], [1.2643, 0.7274, 12.6666], [-0.0015, 0.013, 14.7123], [3.7896, 3.6483, 10.6059], [2.5305, 2.9207, 12.6665], [1.2542, 2.1954, 14.7066], [5.0518, 5.8418, 10.6004], [3.7884, 5.1135, 12.6524], [2.5164, 4.3741, 14.7122], [-3.793, 8.0318, 10.6058], [5.0509, 7.3003, 12.6524], [3.8516, 6.5349, 14.7945], [5.0616, 1.4553, 10.6097], [3.8024, 0.7243, 12.6549], [2.5418, 0.0176, 14.6973], [6.3231, 3.6455, 10.6025], [5.058, 2.9084, 12.6403], [3.7841, 2.1693, 14.6972], [-2.524, 5.8391, 10.6026], [6.3175, 5.1112, 12.6267], [5.0208, 4.311, 14.6387], [7.5862, 1.4658, 10.6248], [6.3306, 0.7254, 12.6707], [5.0684, -0.0066, 14.7083], [-1.2671, 3.6511, 10.6245], [7.5743, 2.9392, 12.6925], [6.3196, 2.1731, 14.7183], [-0.0003, 1.4603, 10.6185], [8.8485, 0.7365, 12.6724], [7.6003, -0.0129, 14.7191], [-4.3997, 5.4599, 16.5013], [-3.7513, 6.6342, 14.6387]]}}}}, "repeated in a wider and thicker slab of 150 sites, with no vibrations": {"formation energy, eV": {"r²SCAN": 0.89, "PBEsol": 0.95, "RPBE": 0.69}, "migration barrier, eV": {"in any direction": {"r²SCAN": 0.05, "PBEsol": 0.05, "RPBE": 0.05}}}, "run_times": ["r²SCAN relaxation of the crystal, and its stresses in each functional, in the DFT code (1 atoms): 13 s on 16 vCPUs (AMD EPYC).", "r²SCAN relaxation of the clean face in the DFT code, 2 runs (5 to 6 atoms): 6 to 10 s each on 16 vCPUs (AMD EPYC).", "r²SCAN relaxation, 6 runs (80 to 151 atoms): 8 to 15 s each on one H200.", "r²SCAN single point, with a search for lower electronic states, in the DFT code, 8 runs (80 to 151 atoms): 20 to 41 s each on one H200.", "PBEsol single point, with a search for lower electronic states, in the DFT code, 8 runs (80 to 151 atoms): 12 to 27 s each on one H200.", "RPBE single point, with a search for lower electronic states, in the DFT code, 8 runs (80 to 151 atoms): 14 to 31 s each on one H200.", "r²SCAN vibrations in the DFT code, 3 runs (80 to 81 atoms): 17 to 248 s each on one H200.", "search for forms and paths on a learned potential, 2 runs (81 to 151 atoms): 279 to 612 s each on 16 vCPUs (AMD EPYC).", "r²SCAN single points on proposed structures in the DFT code, 2 runs (81 to 151 atoms): 18 to 21 s each on one H200.", "r²SCAN climbing-image elastic band in the DFT code, 2 runs (81 to 151 atoms): 18 to 27 s each on one H200."]}